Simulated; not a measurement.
{"series": "Capture at the (+2/+1) level of Ti_In in bixbyite In₂O₃, alone and with a neighbouring defect", "what_changes": "the neighbour", "about": "These values are gathered from the members' own records, and the series may have further members that aren't given here. A pair of members is compared in the methods that have both. The methods disagree on it if two put it in opposite orders, each by more than any stated margin, and it's otherwise too close to tell if one is within that margin. Signs are counted likewise. A percentage is null where the mean size is within the margin. Agreement between methods doesn't show that they're right.", "quantities": [{"quantity": "the level above the valence band, in eV", "methods_and_checks": ["DFT, in supercells of 120 to 224 sites, with the screened hybrid HSE06, r²SCAN with 1/ε∞ of exact exchange (DD-r²SCAN), the middle-range hybrid HISS and plain r²SCAN. Each has its own band edges and its own curves, along the line between the two charges' minima. A small v is a vacancy. HSE06's levels passed their lab check, missing 55 measured ones, mostly in Si, Ge and GaN, by 0.13 eV on average (10% of the gap), while HISS's and r²SCAN's failed it. HSE06's differences within a host missed by 0.14 eV, nearly their own mean size, its only three in oxides were about 0.4 eV too shallow, and no gate oxide or silicon nitride was checked."], "members": [{"member": "Ti_In–v_In", "note": "It lies on site 1 of In's 2 kinds (6 O at a mean 2.18 Å in the crystal) and site 2 of In's 2 kinds (6 O at a mean 2.19 Å in the crystal). Its own record has further notes. It's outside the gap in r²SCAN."}, {"member": "C_O–Ti_In", "note": "It lies on site 2 of In's 2 kinds (6 O at a mean 2.19 Å in the crystal). Its own record has further notes.", "HSE06": 2.4, "DD-r²SCAN": 2.96, "HISS": 2.99, "r²SCAN": 1.66}, {"member": "Ti_In–O_i", "note": "It lies on site 2 of In's 2 kinds (6 O at a mean 2.19 Å in the crystal). Its own record has further notes. It's outside the gap in r²SCAN.", "HSE06": 0.52, "DD-r²SCAN": 0.95, "HISS": 0.93}, {"member": "Mg_In–Ti_In", "note": "It lies on site 1 of In's 2 kinds (6 O at a mean 2.18 Å in the crystal) and site 2 of In's 2 kinds (6 O at a mean 2.19 Å in the crystal). Its own record has further notes. It's outside the gap in r²SCAN. The search for starts, in HSE06 or r²SCAN, met a state well under its own lowest Mg_In–Ti_In(+2), at this charge or another, in which the host had rearranged further or another defect had formed. That state wasn't taken as a start. The search for starts, in HSE06 or r²SCAN, met a state well under its own lowest Mg_In–Ti_In(+1), at this charge or another, in which the host had rearranged further or another defect had formed. That state wasn't taken as a start.", "DD-r²SCAN": 0.7, "HISS": 0.63, "r²SCAN": -0.27}, {"member": "Ti_In–Zn_In", "note": "It lies on site 2 of In's 2 kinds (6 O at a mean 2.19 Å in the crystal) and site 2 of In's 2 kinds (6 O at a mean 2.19 Å in the crystal). Its own record has further notes. It's outside the gap in r²SCAN. The search for starts, in HSE06 or r²SCAN, met a state well under its own lowest Ti_In–Zn_In(+2), at this charge or another, in which the host had rearranged further or another defect had formed. That state wasn't taken as a start. The search for starts, in HSE06 or r²SCAN, met a state well under its own lowest Ti_In–Zn_In(+1), at this charge or another, in which the host had rearranged further or another defect had formed. That state wasn't taken as a start.", "HSE06": 0.27, "DD-r²SCAN": 0.82, "HISS": 0.77}, {"member": "Ga_In–Ti_In", "note": "It lies on site 2 of In's 2 kinds (6 O at a mean 2.19 Å in the crystal) and site 2 of In's 2 kinds (6 O at a mean 2.19 Å in the crystal). Its own record has further notes. It's outside the gap in r²SCAN."}]}, {"quantity": "the mean of the two charges' relaxation energies, in eV", "methods_and_checks": ["DFT, in supercells of 120 to 224 sites, with the screened hybrid HSE06, r²SCAN with 1/ε∞ of exact exchange (DD-r²SCAN), the middle-range hybrid HISS and plain r²SCAN. Each has its own band edges and its own curves, along the line between the two charges' minima. A small v is a vacancy. These missed their lab check: 20 in HSE06, mostly in GaN, were too large by 0.17 eV on average (53% of their mean), as an offset and not a factor, though changes within a host were good to 28%."], "members": [{"member": "Ti_In–v_In", "note": "It lies on site 1 of In's 2 kinds (6 O at a mean 2.18 Å in the crystal) and site 2 of In's 2 kinds (6 O at a mean 2.19 Å in the crystal). Its own record has further notes. HSE06's and r²SCAN's rest on an extended curve.", "HISS": 1.23}, {"member": "C_O–Ti_In", "note": "It lies on site 2 of In's 2 kinds (6 O at a mean 2.19 Å in the crystal). Its own record has further notes. r²SCAN's rests on an extended curve.", "HSE06": 0.94, "DD-r²SCAN": 1.02, "HISS": 1.09}, {"member": "Ti_In–O_i", "note": "It lies on site 2 of In's 2 kinds (6 O at a mean 2.19 Å in the crystal). Its own record has further notes. HSE06's, DD-r²SCAN's and r²SCAN's rest on an extended curve.", "HSE06": 1.32, "DD-r²SCAN": 1.42, "HISS": 1.51}, {"member": "Mg_In–Ti_In", "note": "It lies on site 1 of In's 2 kinds (6 O at a mean 2.18 Å in the crystal) and site 2 of In's 2 kinds (6 O at a mean 2.19 Å in the crystal). Its own record has further notes. HSE06's, DD-r²SCAN's, HISS's and r²SCAN's rest on an extended curve.", "HSE06": 1.03, "DD-r²SCAN": 1.21, "HISS": 1.37}, {"member": "Ti_In–Zn_In", "note": "It lies on site 2 of In's 2 kinds (6 O at a mean 2.19 Å in the crystal) and site 2 of In's 2 kinds (6 O at a mean 2.19 Å in the crystal). Its own record has further notes. HSE06's rests on an extended curve.", "HSE06": 0.94, "DD-r²SCAN": 1.09, "HISS": 1.24}, {"member": "Ga_In–Ti_In", "note": "It lies on site 2 of In's 2 kinds (6 O at a mean 2.19 Å in the crystal) and site 2 of In's 2 kinds (6 O at a mean 2.19 Å in the crystal). Its own record has further notes. HSE06's, DD-r²SCAN's and r²SCAN's rest on an extended curve.", "HSE06": 1.31, "DD-r²SCAN": 1.34, "HISS": 1.41}]}, {"quantity": "the classical barrier to capturing an electron, in eV, where the level is in the gap and the curves give one under 2.5", "methods_and_checks": ["DFT, in supercells of 120 to 224 sites, with the screened hybrid HSE06, r²SCAN with 1/ε∞ of exact exchange (DD-r²SCAN), the middle-range hybrid HISS and plain r²SCAN. Each has its own band edges and its own curves, along the line between the two charges' minima. A small v is a vacancy. These missed their lab check: half of 16 in HSE06 were 0.12 to 2.3 eV where the measured activation energy is under 0.09, so a high one doesn't show that the real capture is slow."], "members": [{"member": "Ti_In–v_In", "note": "It lies on site 1 of In's 2 kinds (6 O at a mean 2.18 Å in the crystal) and site 2 of In's 2 kinds (6 O at a mean 2.19 Å in the crystal). Its own record has further notes. HSE06's rests on an extended curve."}, {"member": "C_O–Ti_In", "note": "It lies on site 2 of In's 2 kinds (6 O at a mean 2.19 Å in the crystal). Its own record has further notes.", "DD-r²SCAN": 0.05, "HISS": 0.06}, {"member": "Ti_In–O_i", "note": "It lies on site 2 of In's 2 kinds (6 O at a mean 2.19 Å in the crystal). Its own record has further notes.", "HSE06": 0.07}, {"member": "Mg_In–Ti_In", "note": "It lies on site 1 of In's 2 kinds (6 O at a mean 2.18 Å in the crystal) and site 2 of In's 2 kinds (6 O at a mean 2.19 Å in the crystal). Its own record has further notes. HSE06's, DD-r²SCAN's and HISS's rest on an extended curve."}, {"member": "Ti_In–Zn_In", "note": "It lies on site 2 of In's 2 kinds (6 O at a mean 2.19 Å in the crystal) and site 2 of In's 2 kinds (6 O at a mean 2.19 Å in the crystal). Its own record has further notes. HSE06's, DD-r²SCAN's and HISS's rest on an extended curve."}, {"member": "Ga_In–Ti_In", "note": "It lies on site 2 of In's 2 kinds (6 O at a mean 2.19 Å in the crystal) and site 2 of In's 2 kinds (6 O at a mean 2.19 Å in the crystal). Its own record has further notes.", "HSE06": 0.06}]}, {"quantity": "the classical barrier to capturing a hole, in eV, where the level is in the gap and the curves give one under 2.5", "methods_and_checks": ["DFT, in supercells of 120 to 224 sites, with the screened hybrid HSE06, r²SCAN with 1/ε∞ of exact exchange (DD-r²SCAN), the middle-range hybrid HISS and plain r²SCAN. Each has its own band edges and its own curves, along the line between the two charges' minima. A small v is a vacancy. These missed their lab check: half of 16 in HSE06 were 0.12 to 2.3 eV where the measured activation energy is under 0.09, so a high one doesn't show that the real capture is slow."], "members": [{"member": "Ti_In–v_In", "note": "It lies on site 1 of In's 2 kinds (6 O at a mean 2.18 Å in the crystal) and site 2 of In's 2 kinds (6 O at a mean 2.19 Å in the crystal). Its own record has further notes. HSE06's and DD-r²SCAN's rest on an extended curve.", "HSE06": 0.04, "DD-r²SCAN": 0.0, "HISS": 0.0}, {"member": "C_O–Ti_In", "note": "It lies on site 2 of In's 2 kinds (6 O at a mean 2.19 Å in the crystal). Its own record has further notes."}, {"member": "Ti_In–O_i", "note": "It lies on site 2 of In's 2 kinds (6 O at a mean 2.19 Å in the crystal). Its own record has further notes. DD-r²SCAN's rests on an extended curve.", "HISS": 0.06}, {"member": "Mg_In–Ti_In", "note": "It lies on site 1 of In's 2 kinds (6 O at a mean 2.18 Å in the crystal) and site 2 of In's 2 kinds (6 O at a mean 2.19 Å in the crystal). Its own record has further notes. DD-r²SCAN's and HISS's rest on an extended curve.", "HISS": 0.09}, {"member": "Ti_In–Zn_In", "note": "It lies on site 2 of In's 2 kinds (6 O at a mean 2.19 Å in the crystal) and site 2 of In's 2 kinds (6 O at a mean 2.19 Å in the crystal). Its own record has further notes. DD-r²SCAN's and HISS's rest on an extended curve.", "DD-r²SCAN": 0.01, "HISS": 0.04}, {"member": "Ga_In–Ti_In", "note": "It lies on site 2 of In's 2 kinds (6 O at a mean 2.19 Å in the crystal) and site 2 of In's 2 kinds (6 O at a mean 2.19 Å in the crystal). Its own record has further notes. DD-r²SCAN's and HISS's rest on an extended curve.", "HISS": 0.07}]}]}